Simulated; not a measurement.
{"formula": "C4H14MnN8O6", "space_group": "P-1", "property": "lattice thermal conductivity", "of": {"temperature_K": 300}, "method": {"name": "the phonons' Boltzmann equation with three-phonon, four-phonon and isotope scattering but none by spins, and wave-like tunnelling between branches, on forces from r²SCAN+rVV10", "program": "The DFT code, phono3py 4.13 and FourPhonon 1.3, with our own scripts for the force constants", "known_error": "In our tests near 300 K, some in PBEsol, crystals that were too anharmonic for this method or had imaginary modes came out at 0.3 to 4 times the measured value."}, "notes": ["The forces are those of the ferromagnetic state that was calculated, at 0 K. Heat that the spins carry is left out, and so is their scattering of phonons. That scattering would lower the lattice's part, above all where the spins are disordered. In our test at 300 K, MnF₂, MnO and MnTe, and NiO and Fe₂O₃ with a U, came out at 0.7 to 1.4 times their measured conductivities, but Cr₂O₃ at 3.4 times.", "An element's sites are numbered in the order in which the structure lists them.", "Wavevectors q are in the reciprocal axes of the conventional cell.", "The remaining notes are on the crystal's structure and ground state.", "Without a U, the gap in r²SCAN+rVV10 of a compound with moments on an open d shell can be several times too narrow.", "r²SCAN+rVV10 can choose the wrong magnetic order, or give one to a crystal that really has none."], "caution": "Some of these results are doubtful; see the notes after them.", "structure": {"cell": {"a": 6.214, "b": 7.186, "c": 7.881, "alpha": 71.02, "beta": 74.94, "gamma": 69.89}, "sites": [["Mn", "1a", 0, 0, 0], ["C", "2i", 0.1387, 0.7059, 0.3706], ["C", "2i", 0.208, 0.1317, 0.555], ["O", "2i", 0.1432, 0.1863, 0.069], ["O", "2i", 0.3572, 0.7915, 0.9362], ["O", "2i", 0.3315, 0.4672, 0.8327], ["N", "2i", 0.0473, 0.1672, 0.7042], ["N", "2i", 0.0989, 0.6667, 0.5517], ["N", "2i", 0.1232, 0.2295, 0.3997], ["N", "2i", 0.4294, 0.0067, 0.5737], ["H", "2i", 0.1466, 0.1966, 0.1912], ["H", "2i", 0.1893, 0.304, 0.9783], ["H", "2i", 0.3049, 0.6398, 0.2959], ["H", "2i", 0.2541, 0.5312, 0.7219], ["H", "2i", 0.3211, 0.5833, 0.8764], ["H", "2i", 0.4703, 0.7364, 0.0187], ["H", "2i", 0.4307, 0.8609, 0.8162]], "relaxed_in": "r²SCAN+rVV10", "starting_structure": "a measured one from the Crystallography Open Database"}, "values": {"conductivity_W_per_m_K": null}, "ground_state": {"method": "r²SCAN+rVV10", "program": "dft", "energy_above_hull_meV_per_atom": 185, "magnetic_order": "ferromagnetic", "kind_of_order_is_decided_in_this_method": false}, "notes_on_the_results": {"notes": ["The conductivity isn't settled, since the calculation gives its phonons a mean width of 21.5% of their frequencies, counting none as over 100%, which is too wide for the method, whose limit is 8%. That width may be the method's error, since the crystal has stiff bonds, with phonons up to 3582 cm⁻¹, and where such bonds swing, as in a molecular ion, this method can overstate four-phonon scattering. Without four-phonon scattering, whose calculated rates are unsure once they are so high, the mean width would be 5.0%. The fitted force constants give no imaginary phonon.", "Much of the heat would pass by tunnelling between modes, which this method overestimates in a crystal of weakly bound layers, chains or molecules. The solution itself came to 1.35 W/(m K), as a mean over directions. That and the figures below may be far off, and count as no values. In our tests, crystals that were too anharmonic mostly came out at 0.4 to 0.9 times their measured conductivities, but CuI at 4 times. The force constants were fitted to the forces in 142 randomly displaced supercells, with Born charges found by perturbation theory with PBEsol+U, on the crystal as relaxed in that, with a U of 3.9 eV on Mn.", "By direction, the solution came to 1.11 W/(m K) along a, 1.05 along b and 1.80 along c, and its principal values are 1.00, 1.20 and 1.85. The lowest lies 30° from b. The lowest isn't settled, since much of it is tunnelling between modes, which this method overestimates across weakly bound layers or chains. The middle principal value, 1.20, may be too high, since 78% of it is tunnelling between modes, which this method overestimates across weakly bound chains or molecules.", "The heat capacity is 1.93 MJ/(m³ K). In displacements as large as classical thermal motion's, the cubic forces are 14% of the harmonic ones. The strongest bonds set that figure, which says little of a loosely held atom. Over all the modes, most of which carry little heat, the phonons' widths are on average 21.5% of their frequencies, and would be 5.0% without four-phonon scattering. Four-phonon collisions make 47% of the scattering of those that carry the heat.", "Half of the heat is carried by phonons below 47 cm⁻¹, and nine tenths below 177, in a spectrum that reaches 3582 and whose widest gap runs from 1690 to 2911. Half is carried by free paths of over 3.7 nm, in modes that hold 0.77% of the heat capacity. Half is carried by phonons that are faster than 2.1 km/s, and half by those that live longer than 1.3 ps. These medians follow whichever modes still carry the heat, so more scattering can raise them.", "By frequency, in steps of 50 cm⁻¹ from zero, the shares of the heat are 52, 28, 7, 4, 3 and 2%, with 3% above 300. By branch, counted from the lowest at each wavevector, the first 6 carry 19, 31, 20, 4, 2 and 2%, and the other 93 together 22%.", "These are the 8 modes with the largest shares of the heat on this mesh of 175 wavevectors, each with its number of equivalent wavevectors, its frequency, speed and lifetime, and their joint share: branch 3 at q = (1/7, 1/5, 1/5), ×2, 51 cm⁻¹, 5.6 km/s, 1.6 ps, 4.6%; branch 2 at q = (1/7, 0, 0), ×2, 21 cm⁻¹, 2.6 km/s, 7.5 ps, 4.1%; branch 2 at q = (0, 1/5, 1/5), ×2, 34 cm⁻¹, 2.9 km/s, 4.8 ps, 3.6%; branch 3 at q = (0, 1/5, 0), ×2, 39 cm⁻¹, 4.2 km/s, 2.0 ps, 3.4%; branch 2 at q = (1/7, 1/5, 0), ×2, 25 cm⁻¹, 2.5 km/s, 5.4 ps, 3.1%; branch 2 at q = (0, 0, 1/5), ×2, 27 cm⁻¹, 2.8 km/s, 3.7 ps, 2.7%; branch 3 at q = (0, 0, 1/5), ×2, 64 cm⁻¹, 5.9 km/s, 0.87 ps, 2.7%; branch 1 at q = (0, 0, 1/5), ×2, 13 cm⁻¹, 1.7 km/s, 9.9 ps, 2.6%. The modes nearest Γ also stand for the longer waves that the mesh misses, so their shares, and those of the lowest frequencies, depend on the mesh. The four-phonon rates are sampled at random, so the lifetime and share of a mode that is scattered mostly that way can be far off.", "It would be 34% higher without four-phonon scattering, the same with one isotope of each element, and the same by relaxation times. Tunnelling between modes gives 77% of it, or 1.0 W/(m K), which is left out of the shares of the heat above. Our own correction for the longest sound waves, which phono3py's mesh samples poorly, gives 4% of the conductivity. In grains of 100 nm, whose walls scatter every phonon, it is 1.33 W/(m K), or 99% as much. That includes 1.0 W/(m K) of tunnelling, which was calculated again with the walls' scattering added to the modes' widths. Of the heat in those grains, tunnelling aside, half is carried below 50 cm⁻¹ and nine tenths below 181, and the lowest three branches carry 69%. Tunnelling isn't calculated again for the mean values without four-phonon scattering and with one isotope of each element, but is held at 1.0 W/(m K).", "By the fitted force constants, the lowest optical mode at Γ is 66 cm⁻¹, with 88% of its kinetic energy on O (65% on O1 and 14% on O2); and the lowest mode of the waves that double the cell, at q = (1/2, 0, 0), is 29 cm⁻¹, moving the atoms mostly along b, with 33% of its kinetic energy on N (15% on N2 and 10% on N1), 28% on O (15% on O1), 19% on C (15% on C1) and 15% on Mn. Under 40 cm⁻¹ the fit can be off by tens of cm⁻¹, and can hide a weak instability. A mode can be low because its atoms are heavy, so these shares needn't show which atom is held most loosely.", "At 300 K its phonons are strongly damped. Heat then also shifts their frequencies, which is left out, and can change the value by a third or more. The widths and the four-phonon share may be too high, and the conductivity too low, since the crystal has stiff bonds, with phonons up to 3582 cm⁻¹, and where such bonds swing, as in a molecular ion, this method can overstate four-phonon scattering. Hydrogen's zero-point motion is large, and its effect on the force constants is left out. In our test, r²SCAN gave LiH 1.5 times its measured conductivity, and NaH 3 times a pressed pellet's.", "In its harmonic spectrum, by frozen waves, a mode at Γ or on the zone's boundary is too soft, beside the calculation's noise, to be sure of its frequency or that it's real.", "The remaining notes are on the crystal's structure and ground state.", "The magnetic order is undecided, since the lowest states are too close to rank with confidence.", "The gap depends on the order: in r²SCAN+rVV10 and on the same k-points, another state, with opposed spins and no net moment, has a gap that is 0.08 eV wider.", "With one of its ions in another spin state, the crystal lies lower than in the state to which the values belong."]}, "run_times": {"this_property": ["Drawing of randomly displaced supercells: 7 s on 4 vCPUs (AMD EPYC).", "r²SCAN+rVV10 single point, 29 runs (spin-polarised): from 4 s (99 atoms, 24 k-points) to 8 s (165 atoms, 36 k-points) on one H100 GPU, summing to 2.4 min.", "r²SCAN+rVV10 single point, 117 runs (spin-polarised): from 18 s (99 atoms, 24 k-points) to 6.5 min (165 atoms, 36 k-points) on 16 vCPUs, summing to 2.1 h.", "PBEsol+U single point (33 atoms, 36 k-points, spin-polarised): 18 s on 4 vCPUs (Intel Xeon 6975P-C).", "PBEsol+U relaxation (33 atoms, 36 k-points, spin-polarised, 13 steps): 74 s on 16 vCPUs (AMD EPYC).", "PBEsol+U relaxation (33 atoms, 144 k-points, spin-polarised, 2 steps): 4 s on one H100 GPU.", "PBEsol+U single point with band energies, 2 runs (33 atoms, 144 k-points, spin-polarised): 27 s (bands at 75 k-points) and 45 s (bands at 128 k-points) on 16 vCPUs (AMD EPYC).", "PBEsol+U DFPT permittivity and Born charges with their ground state (33 atoms, 80 k-points, further k-points of its own for the field's response, spin-polarised): 46 s on 16 vCPUs (AMD EPYC).", "phono3py and FourPhonon, phonon Boltzmann transport with three-phonon scattering and randomly sampled four-phonon processes, after a fit of force constants to given forces (33 atoms, 175 three-phonon q-points): 31 min on 32 vCPUs (AMD EPYC).", "Together these used 51 vCPU-hours and 2.5 min of an H100."]}}